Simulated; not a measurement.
{"formula": "NaBiO3", "space_group": "R-3", "property": "a U for most anions' p and metals' d shells, and the gap", "method": {"name": "ACBN0, starting from the crystal as relaxed in r²SCAN", "program": "Octopus 16.4; Quantum ESPRESSO 7.5", "run_in": "PBEsol+U by ACBN0", "as_run": ["Octopus calculated a U, less its J, for each shell below, from its own orbitals and occupations by ACBN0, self-consistently in PBEsol, without spin or spin–orbit coupling and with no atom moved."], "by_quantity": ["band gap: PBEsol with ACBN0's U's"], "in_general": "ACBN0 gives most anions' p shells and most metals' filled or filling d shells a U, from their Hartree–Fock energy, self-consistently in PBEsol without spin–orbit coupling. Its orbitals aren't orthogonalised, which can change gaps by 1 eV. A magnet starts from its ground state's order, and its orbitals' states aren't searched. On 67 crystals, four magnetic, our tests missed measured gaps by 0.5 eV on average, and by up to 2.4. Octopus calculates the U's and the bands, and Quantum ESPRESSO checks the gap with the same U's. Our own scripts read the gaps from them."}, "notes": ["Octopus calculated a U, less its J, for each shell below, from its own orbitals and occupations by ACBN0, self-consistently in PBEsol, without spin or spin–orbit coupling and with no atom moved.", "Hubbard U: Bi 5d 15.34 and O 2p 8.79 eV. No other shell gets one. A state counts towards a U by its share on that shell, so the U is smaller, often by half, where the shell's band mixes with another.", "The band edges were sought on the k-mesh, and at the ground state's own edges and nearest valleys."], "values": {"band_gap_by_ACBN0_in_eV": 2.87, "mean_U_of_the_most_electronegative_anion's_p_shell_by_ACBN0_in_eV": 8.8}, "structure": {"cell": {"a": 5.586, "c": 15.893}, "sites": [["Na", "6c", 0, 0, 0.1388], ["Bi", "6c", 0, 0, 0.3433], ["O", "18f", 0.0169, 0.3869, 0.9254]], "relaxed_in": "r²SCAN", "starting_structure": "a measured one from the Crystallography Open Database"}, "notes_on_the_results": {"notes": ["Band gap: those U's give 2.87 eV (Quantum ESPRESSO, which checks it, gives 2.91 eV). It is indirect, and the least direct one is 2.95 eV. In plain PBEsol, on the same structure, the gap is 1.28 eV."]}, "run_times": {"this_calculation": ["Octopus, PBEsol ACBN0 self-consistent DFT+U ground state with a second run without U (10 atoms, 4×4×4 k-mesh, 34×38×34 real-space grid): 14 min on 16 vCPUs (Intel Xeon)."]}}